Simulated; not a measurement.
{"formula": "SmOCl", "space_group": "P4/nmm", "property": "orbital make-up of the electronic states", "method": {"name": "r²SCAN, with Löwdin's projections of the states", "program": "our DFT code", "known_error": "In our tests on 61 crystals, our DFT code and VASP agreed within 0.05 eV on a centre and 1 point on a share nine times in ten, but another choice of orbitals often changes a share by 10 to 60% of itself, and typically moves a centre by 0.1 eV, or by 0.3 for an early metal's d and 0.7 for a metal's p."}, "notes": ["Our DFT code projects the states on free atoms' orbitals, made orthogonal by Löwdin's method, and our own script averages over energy, so counts and shares are approximate.", "A shell's centre is the mean energy of the middle 80% of its filled states, over all its element's atoms, and its marks are the means around their 10% and 90% points. Its count includes its share of the bonds, so a formally empty shell has one too.", "What a shell has below the lowest energy that is counted, as in the 2s bands of N, O and F, is left out, so its count can be short.", "Energies are from the valence-band top, and states are counted down to −12 eV. A shell may have gaps between its marks, so its centre is a mean and needn't be a level. Weight in a distant band can pull a mark far out, and the centre too.", "The shares of the highest filled and the lowest empty state are means over any states that are degenerate with them. Those within 0.3 eV can differ, since a flatter band nearby can outweigh that state.", "The rest of the states lies in shells that aren't named, such as most elements' outer s, or in no orbital, as between the atoms. Most metals' empty p shells aren't projected on, so their neighbours' counts and shares take in part of that weight.", "The d shell of Sm is wide enough to take in part of the neighbours' states, so its weight in the filled states can be too high.", "The remaining notes are on the crystal's structure and ground state.", "Sm is calculated as trivalent, with its 4f electrons held in the core, so their moment and levels are left out. Its PAW file is pslibrary's, regenerated with an added f projector that was set by agreement with VASP.", "The gap in r²SCAN is usually too narrow, but the 4f levels that are left out, above all Pr's and Tb's, can really lie inside a wide gap, and make the real one narrower still."], "caution": "The crystal's structure or ground state is in some doubt; see the notes after the results.", "values": {"filled_shells": {"Sm 5d": {"electrons_per_atom": 1.2, "centre_eV": -2.09, "lower_mark_eV": -3.4, "upper_mark_eV": -0.8}, "O 2p": {"electrons_per_atom": 4.8, "centre_eV": -1.27, "lower_mark_eV": -2.7, "upper_mark_eV": -0.2}, "Cl 3p": {"electrons_per_atom": 5.5, "centre_eV": -1.99, "lower_mark_eV": -3.4, "upper_mark_eV": -0.6}}, "shares_within_0.3_eV_of_the_valence_band_top_percent": {"O 2p": 77, "Cl 3p": 17, "Sm 5d": 4, "the rest": 3}, "shares_within_0.3_eV_of_the_conduction_band_bottom_percent": {"Sm 5d": 69, "O 2p": 1, "the rest": 30}, "shares_of_the_highest_filled_state_percent": {"O 2p": 64, "Cl 3p": 30, "Sm 5d": 4, "the rest": 2}, "shares_of_the_lowest_empty_state_percent": {"Sm 5d": 69, "the rest": 31}}, "structure": {"origin_choice": 2, "cell": {"a": 3.985, "c": 6.743}, "sites": [["Sm", "2c", 0.25, 0.25, 0.1719], ["O", "2a", 0.75, 0.25, 0], ["Cl", "2c", 0.25, 0.25, 0.6285]], "relaxed_in": "r²SCAN", "starting_structure": "a measured one from the Crystallography Open Database"}, "ground_state": {"method": "r²SCAN", "program": "our DFT code", "energy_above_hull_meV_per_atom": 0, "magnetic_order_without_4f_moments": "none"}, "notes_on_the_results": {"notes": ["The remaining notes are on the crystal's structure and ground state.", "Only estimates put some other structures of this formula higher, so one may still be lower. They rest partly on a stored DFT result in VASP's r²SCAN, shifted by a fit to the scale of our DFT code's r²SCAN, and partly on a structure that a learned potential relaxed, and DFT didn't."]}, "run_times": {"this_property": ["Our DFT code, r²SCAN single point with density of states (6 atoms, 196 k-points, 1,764-point k-mesh for the density of states): 13 s on 4 vCPUs (AMD EPYC)."]}}